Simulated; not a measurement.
{"formula": "ScHf2Pt9", "space_group": "P4/mmm", "property": "electric field gradients and quadrupole couplings", "method": {"name": "r²SCAN", "program": "dft", "known_error": "These runs use's own PAW data, which differ from the ground state's."}, "notes": ["The gradients are for atoms at rest. Vzz is the tensor's principal value of largest size. A coupling is the size of eQVzz/h, for the isotope's tabulated quadrupole moment Q (Stone, IAEA, INDC(NDS)-0833, 2021). A site's number counts its element's sites in the structure's order.", "Spin–orbit coupling is left out, which can move the gradients at and beside Hf and Pt. In our tests it moved some heavy elements' by next to nothing, and Bi's in Bi₂Se₃ by over half."], "caution": "Some of these results are doubtful; see the notes after them.", "structure": {"cell": {"a": 3.999, "c": 11.978}, "sites": [["Sc", "1a", 0, 0, 0], ["Hf", "2g", 0, 0, 0.3306], ["Pt", "1c", 0.5, 0.5, 0], ["Pt", "2e", 0, 0.5, 0.5], ["Pt", "2h", 0.5, 0.5, 0.3339], ["Pt", "4i", 0, 0.5, 0.1673]], "relaxed_in": "r²SCAN", "starting_structure": "a calculated one from the Alexandria database"}, "values": {"sites": {"Sc": {"Vzz_1e21_V_per_m2": 0.28, "asymmetry": 0.0, "isotope": "45Sc", "quadrupole_coupling_size_MHz": 1.47, "highest_NQR_line_MHz": 0.314}, "Hf": {"Vzz_1e21_V_per_m2": -0.81, "asymmetry": 0.0, "isotope": "177Hf", "quadrupole_coupling_size_MHz": 66.0, "highest_NQR_line_MHz": 14.1}, "Pt1": {"Vzz_1e21_V_per_m2": -7.88, "asymmetry": 0.0, "Vzz_axis": "along c"}, "Pt2": {"Vzz_1e21_V_per_m2": -8.27, "asymmetry": 0.02, "Vzz_axis": "at right angles to c"}, "Pt3": {"Vzz_1e21_V_per_m2": -8.53, "asymmetry": 0.0, "Vzz_axis": "along c"}, "Pt4": {"Vzz_1e21_V_per_m2": -8.42, "asymmetry": 0.03, "Vzz_axis": "at right angles to c"}}}, "ground_state": {"method": "r²SCAN", "program": "dft", "energy_above_hull_meV_per_atom": 0, "magnetic_order": "none"}, "notes_on_the_results": {"notes": ["By Löwdin's projections in the DFT code, Pt2's d orbitals hold 8.98 electrons, and dxy + dx²−y² − (dxz + dyz)/2 − dz² is 0.00, with z along the axis of Vzz; Pt3's d orbitals hold 8.97 electrons, and dxy + dx²−y² − (dxz + dyz)/2 − dz² is −0.01, with z along the axis of Vzz; Pt4's d orbitals hold 8.98 electrons, and dxy + dx²−y² − (dxz + dyz)/2 − dz² is +0.02, with z along the axis of Vzz. These counts move charge from anions to cations, so they compare only between sites with like neighbours, and to about 0.03 electron. A positive imbalance makes Vzz more positive, but uneven p orbitals, which aren't counted, often outweigh it.", "The gradient at Pt1, Pt2, Pt3 and Pt4 is what is left of large parts that cancel.", "At Sc and Hf, a coarser mesh of k-points may change the gradient by up to a quarter, or by 0.04 × 10²¹ V/m² where it is small.", "We haven't compared a gradient at Pt1, Pt2, Pt3 and Pt4 with measurement, so the known error doesn't cover it."]}, "run_times": {"this_property": ["r²SCAN single point with electric field gradients (12 atoms, 968 k-points): 78 s on 4 vCPUs (Intel Xeon).", "r²SCAN single point with electric field gradients on a coarser k-mesh as a check (12 atoms, 486 k-points): 2.0 min on 4 vCPUs (Intel Xeon).", "r²SCAN single point (12 atoms, 486 k-points): 32 s on 4 vCPUs (AMD EPYC).", "Together these used 15 vCPU-minutes."]}}